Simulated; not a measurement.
{"title": "PH₃(g) + Cl* → PH₂* + HCl(g), at a surface Si atom that is rebonded to a step on Cl-covered Si(001)-2×1 with rebonded SB steps", "sort": "exchange with a surface group", "process": "epitaxy on Si from the vapour, or its doping, pretreatment or contamination", "equation": "PH₃(g) + Cl* → PH₂* + HCl(g)", "surface": "Cl-covered Si(001)-2×1 with rebonded SB steps: a strip of the top layer, three dimers long, that repeats every eight surface spacings. The steps cross its dimer rows, and the lower terrace's first atoms are bonded to their edges. Each dangling bond bears Cl. The site is a surface Si atom that is rebonded to a step. In the equation, * marks a group on the surface.", "molecules": ["phosphine"], "series": [{"series": "exchange with a surface group, as the face changes (reaction: PH₃(g) + Cl* → PH₂* + HCl(g); crystal: Si; cover of the other sites: Cl)", "what_changes": "the face", "here": "(001)-2×1 with rebonded SB steps, at a surface Si atom that is rebonded to a step"}, {"series": "exchange with a surface group, as the reaction changes (crystal: Si; face: (001)-2×1 with rebonded SB steps; cover of the other sites: Cl; at a surface Si atom that is rebonded to a step)", "what_changes": "the reaction", "here": "PH₃(g) + Cl* → PH₂* + HCl(g)"}], "method": {"slab": "The slab has 7 atomic layers, and was built at the bulk's r²SCAN+rVV10 lattice constants. Its lowest two layers are held, as is the underside's ending of H. The top's reconstruction and cover were chosen, and weren't tested against others. For this record DFT relaxed all but the 128 held atoms of the slab's 296 (Si₂₀₄H₆₄Cl₂₈), in a periodic cell of 15.37 by 30.75 Å at 90° (4.73 nm²) that is 25 Å high.", "dft": "Plane-wave PAW DFT in our DFT code, with a cutoff of 510 eV (around which the plane waves fade out), the single k-point (0.25, 0.25), Gaussian smearing of 0.02 eV and a dipole correction. Each gas is one molecule in a box, at the same cutoff. Structures were converged on r²SCAN+rVV10's own forces, to 0.03 eV/Å unless a doubt says otherwise, by our optimiser, in which a learned potential only chooses the next point. Each energy is then a single point with a search for lower electronic states, magnetic ones included. The values in HSE06-D3(BJ), rev-vdW-DF2, RPBE and ωB97M-V are such single points on r²SCAN+rVV10's structures, and not those methods' own minima or saddles. RPBE has no dispersion term, so can put a state that dispersion binds, as it does a large adsorbed molecule, far too high.", "search": "Paths were searched with the potential PET-MAD (PET-MAD-S 1.6, learned from r²SCAN without spin), with D3(BJ) added. From 1 choice of reacting atoms it relaxed 112 poses with the bonds half made, tried to climb from 16 of them to saddles, and drove the bonds from 10 other starts, and found 11 paths, repeats included. 3 of the lowest paths were then tried in DFT. The record gives one that runs downhill from the gas if there is one, and otherwise the lowest, preferring those without side reactions. Each saddle has a negative curvature in DFT, and was followed down on both sides. A lower path, or another reaction altogether, may exist. Any barrier between the gas and the path's start wasn't searched for in DFT.", "clusters": "A value “on a cluster” is the slab's in ωB97M-V, plus the named method's less ωB97M-V's on H18ClPSi9, which is cut from each structure around the reacting atoms, with H on its 15 cut bonds. A gas is its own cluster. Those runs are our DFT code's, all-electron and scalar-relativistic, with the functionals in x2c-TZVPPall with added diffuse functions, and with no counterpoise correction. CCSD(T) is on restricted Hartree–Fock orbitals, with a frozen core and frozen natural orbitals, in x2c-TZVPPall, and MP2 adds the step to x2c-QZVPPall with diffuse functions, without extrapolating. Whatever the cluster leaves out, such as most of a molecule's binding by dispersion, stays the hybrid's. As a test of the cut, the change from r²SCAN+rVV10 to ωB97M-V in the reaction energy differs by 0.05 eV between cluster and slab, or 10% of that value.", "zero_point_terms": "They are harmonic, from the vibrations of 9 atoms at and around the reacting bonds, with all the others held. Each is for r²SCAN+rVV10's own states, and needn't suit a method whose value is between others.", "warnings": "The optimiser's points go through the program's interface for dynamics, which can warn of a trajectory's energy whenever the search jumps to an unrelated structure. A real change of electronic state at a given structure shows against its single point, and is then listed as a doubt."}, "known_errors": ["This sort of step hasn't been checked against measurements. Where 17 of our saddles' energies from the gas were set against experiments, mostly for small molecules on silicon and metals, r²SCAN+rVV10 was off by 0.38 eV on average (70% of their mean size), and too low in 16. On the same structures the error was 0.30 eV (55%) in rev-vdW-DF2, 0.28 eV (51%) in RPBE.", "In 94 random steps of this kind, a second search with two to four times the tries found a path more than 0.1 eV lower, or one with no barrier, in 6, where barriers averaged 1.0 eV. Six slower ones hadn't ended, and neither search can find a mechanism that wasn't among its routes.", "On our structures, mostly of non-metals, VASP's single points repeated 133 of r²SCAN+rVV10's barriers to 0.008 eV on average (1% of their mean size), and 159 reaction energies to 0.012 eV (1%). A finer k-mesh moved such values by under 0.01 eV on average (under 1%), and by 0.17 eV at most.", "Energies are electronic ones, extrapolated to no smearing, with no zero-point, thermal or entropy terms and no spin–orbit coupling. They hold for this slab and coverage, and the slab's size wasn't varied for this case."], "doubts": ["Some of these results are doubtful; see the notes after them."], "reacting_bonds": {"site_and_mechanism": "the two bonds swap partners", "bonds_to_form": ["P297–Si23", "H298–Cl295"], "bonds_to_break": ["P297–H298", "Si23–Cl295"]}, "outcome": "One saddle was found on the path.", "values": [{"quantity": "barrier, for a later part of the step", "definition": "The energy of the saddle less that of the adsorbed complex. The path itself starts 0.51 eV above the latter, and no barrier between those two was calculated.", "eV": {"r²SCAN+rVV10": 0.97, "CCSD(T) on a cluster": 1.2, "HSE06-D3(BJ)": 0.94, "rev-vdW-DF2": 0.94, "RPBE": 1.2, "ωB97M-V": 1.23}, "agreement": "The slab's 4 methods with dispersion span 0.29 eV, or 30% of r²SCAN+rVV10's value.", "zero_point_term_to_add_eV": {"r²SCAN+rVV10": -0.09}}, {"quantity": "saddle's energy from the gas, for a later part of the step", "definition": "The energy of the saddle less that of the reactants apart. It's negative where the saddle lies below the gas's level.", "eV": {"r²SCAN+rVV10": 0.67, "CCSD(T) on a cluster": 0.84, "HSE06-D3(BJ)": 0.56, "rev-vdW-DF2": 0.65, "RPBE": 1.51, "ωB97M-V": 0.84}, "agreement": "The slab's 4 methods with dispersion agree on the sign, and span 0.28 eV, or 42% of r²SCAN+rVV10's value. RPBE, without dispersion, has the same sign as r²SCAN+rVV10.", "zero_point_term_to_add_eV": {"r²SCAN+rVV10": -0.03}}, {"quantity": "reverse barrier, for a part of the step", "definition": "The energy of the saddle less that of the path's end.", "eV": {"r²SCAN+rVV10": 0.1, "CCSD(T) on a cluster": 0.3, "HSE06-D3(BJ)": 0.13, "rev-vdW-DF2": 0.09, "RPBE": 0.15, "ωB97M-V": 0.28}, "agreement": "The slab's 4 methods with dispersion span 0.19 eV.", "zero_point_term_to_add_eV": {"r²SCAN+rVV10": -0.06}}, {"quantity": "largest rise", "definition": "Each method's own largest rise from one state to a later one, between the reactants and the products, among the states that it calculated. In r²SCAN+rVV10 it's from the adsorbed complex to the saddle.", "eV": {"r²SCAN+rVV10": 0.97, "CCSD(T) on a cluster": 1.2, "HSE06-D3(BJ)": 0.94, "rev-vdW-DF2": 0.94, "RPBE": 1.51, "ωB97M-V": 1.23}, "agreement": "The slab's 4 methods with dispersion span 0.29 eV, or 30% of r²SCAN+rVV10's value.", "zero_point_term_to_add_eV": {"r²SCAN+rVV10": -0.09}}, {"quantity": "adsorption energy", "definition": "The energy of the adsorbed complex less that of the reactants apart. It's negative where the gas binds, before it reacts. Only places near the reacting sites were searched.", "eV": {"r²SCAN+rVV10": -0.31, "CCSD(T) on a cluster": -0.36, "HSE06-D3(BJ)": -0.38, "rev-vdW-DF2": -0.28, "RPBE": 0.31, "ωB97M-V": -0.39}, "agreement": "The slab's 4 methods with dispersion agree on the sign, and span 0.11 eV, or 35% of r²SCAN+rVV10's value. RPBE, without dispersion, has the opposite sign to r²SCAN+rVV10.", "zero_point_term_to_add_eV": {"r²SCAN+rVV10": 0.06}}, {"quantity": "reaction energy", "definition": "The energy of the products apart less that of the reactants apart. It's negative where the step releases energy. The surface after was relaxed from this path's end, and may not be in its lowest form.", "eV": {"r²SCAN+rVV10": 0.49, "CCSD(T) on a cluster": 0.42, "HSE06-D3(BJ)": 0.37, "rev-vdW-DF2": 0.45, "RPBE": 0.55, "ωB97M-V": 0.48}, "agreement": "The slab's 4 methods with dispersion agree on the sign, and span 0.12 eV, or 24% of r²SCAN+rVV10's value. RPBE, without dispersion, has the same sign as r²SCAN+rVV10.", "zero_point_term_to_add_eV": {"r²SCAN+rVV10": -0.01}}, {"quantity": "reaction energy before anything leaves", "definition": "The energy of the path's end less that of the reactants apart.", "eV": {"r²SCAN+rVV10": 0.56, "CCSD(T) on a cluster": 0.54, "HSE06-D3(BJ)": 0.42, "rev-vdW-DF2": 0.57, "RPBE": 1.36, "ωB97M-V": 0.56}, "agreement": "The slab's 4 methods with dispersion agree on the sign, and span 0.15 eV, or 27% of r²SCAN+rVV10's value. RPBE, without dispersion, has the same sign as r²SCAN+rVV10.", "zero_point_term_to_add_eV": {"r²SCAN+rVV10": 0.03}}, {"quantity": "desorption energy of what leaves", "definition": "The energy of the products apart less that of the path's end. It includes the surface's relaxation afterwards, and no barrier to it was searched for.", "eV": {"r²SCAN+rVV10": -0.07, "CCSD(T) on a cluster": -0.12, "HSE06-D3(BJ)": -0.06, "rev-vdW-DF2": -0.11, "RPBE": -0.81, "ωB97M-V": -0.08}, "agreement": "The slab's 4 methods with dispersion agree on the sign, and span 0.05 eV. RPBE, without dispersion, has the same sign as r²SCAN+rVV10.", "zero_point_term_to_add_eV": {"r²SCAN+rVV10": -0.04}}], "notes": ["No rate is given, since the barrier or the vibrations that were calculated don't support one."], "states": {"about": "All of these are r²SCAN+rVV10's, unless a key names another method. An atom's number is its place in the cell, and a bonded neighbour is any atom within about 1.3 times the sum of the covalent radii, which at a saddle can be a mere contact. Energies count from the surface before the step, with any arriving gas far away. An imaginary wavenumber is from DFT's curvature along a direction that the optimiser's model gave, so its size is a lower limit. Stiff vibrations are the harmonic ones above 1300 cm⁻¹, of the atoms around the reacting bonds alone. Bader's charges are left out where their basins were doubtful, and on a slab with covalent bonds between like atoms, where their signs can mislead. Löwdin's are on another scale, and are too positive by the electrons that their orbitals miss, as their mean shows. A slab's gap and edges are those of the whole thin slab at its k-points, surface states and underside included, so they aren't the material's own. Those points omit Γ, so they can overstate even the slab's gap, and serve only to compare states. Where a molecule has no bound empty level, its LUMO is a state of its box. The dipole is the whole cell's, and is positive where its positive end is on top.", "in_order": [{"state": "the surface before the step", "is": "a minimum", "lengths_Å": {"Si23–Cl295": 2.06}, "bonded_neighbours_Å": {"Si23": "Cl295 2.06, Si55 2.39, Si54 2.40, Si27 2.51", "Cl295": "Si23 2.06"}, "loewdin_charges_e": {"Si23": 0.4, "Cl295": -0.2, "mean of all atoms": 0.04}, "gap_eV": {"r²SCAN+rVV10": 1.31, "HSE06-D3(BJ)": 1.76}, "band_edges_from_the_vacuum_eV": {"r²SCAN+rVV10": {"highest_filled": -6.2, "lowest_empty": -4.89}, "HSE06-D3(BJ)": {"highest_filled": -6.53, "lowest_empty": -4.76}}, "dipole_e_Å": -2.15}, {"state": "the arriving gas", "is": "a molecule of PH₃", "lengths_Å": {"P297–H298": 1.42}, "stiff_vibrations_per_cm": [2395, 2403, 2405], "bonded_neighbours_Å": {"P297": "H298 1.42, H299 1.42, H300 1.42", "H298": "P297 1.42"}, "loewdin_charges_e": {"P297": 0.06, "H298": 0.04, "mean of all atoms": 0.05}, "homo_lumo_gap_eV": {"r²SCAN+rVV10": 6.77, "HSE06-D3(BJ)": 6.92}}, {"state": "the adsorbed complex", "is": "a minimum off the path, the lowest that was found with the gas whole, which may lie at another site", "energy_eV": -0.31, "lengths_Å": {"P297–H298": 1.41, "P297–Cl290": 3.37, "P297–Cl270": 3.39}, "stiff_vibrations_per_cm": [2415, 2427, 2430], "bonded_neighbours_Å": {"Cl270": "Si2 2.07", "Cl290": "Si22 2.07", "P297": "H298 1.41, H300 1.41, H299 1.42", "H298": "P297 1.41"}, "loewdin_charges_e": {"Cl270": -0.2, "Cl290": -0.2, "P297": 0.06, "H298": 0.05, "mean of all atoms": 0.04}, "gap_eV": {"r²SCAN+rVV10": 1.31, "HSE06-D3(BJ)": 1.76}, "dipole_e_Å": -2.02}, {"state": "the path's start", "is": "a minimum", "energy_eV": 0.2, "lengths_Å": {"P297–Si23": 2.3, "H298–Cl295": 2.9, "P297–H298": 1.4, "Si23–Cl295": 3.23}, "other_bonds_since_the_reactants": "Si54–Cl295 formed"}, {"state": "the saddle", "is": "a saddle", "energy_eV": 0.67, "lengths_Å": {"P297–Si23": 2.27, "H298–Cl295": 1.6, "P297–H298": 1.63, "Si23–Cl295": 3.73}, "angles_deg": {"H298–P297–Si23": 98, "Cl295–Si23–P297": 57, "P297–H298–Cl295": 154, "Si23–Cl295–H298": 50}, "imaginary_wavenumber_per_cm": 443, "stiff_vibrations_per_cm": [2443, 2471], "bonded_neighbours_Å": {"Si23": "P297 2.27, Si55 2.39, Si54 2.41, Si27 2.47", "Cl295": "H298 1.60", "P297": "H299 1.41, H300 1.41, H298 1.63, Si23 2.27", "H298": "Cl295 1.60, P297 1.63"}, "loewdin_charges_e": {"Si23": 0.13, "Cl295": -0.36, "P297": 0.27, "H298": 0.14, "mean of all atoms": 0.04}, "gap_eV": {"r²SCAN+rVV10": 1.3, "HSE06-D3(BJ)": 1.75}, "dipole_e_Å": -1.84}, {"state": "the path's end", "is": "a minimum", "energy_eV": 0.56, "lengths_Å": {"P297–Si23": 2.27, "H298–Cl295": 1.33, "P297–H298": 2.08, "Si23–Cl295": 3.88}, "stiff_vibrations_per_cm": [2271, 2401, 2418], "bonded_neighbours_Å": {"Si23": "P297 2.27, Si55 2.40, Si54 2.41, Si27 2.47", "Cl295": "H298 1.33", "P297": "H300 1.42, H299 1.42, Si23 2.27", "H298": "Cl295 1.33"}, "loewdin_charges_e": {"Si23": 0.16, "Cl295": -0.19, "P297": 0.05, "H298": 0.21, "mean of all atoms": 0.04}, "gap_eV": {"r²SCAN+rVV10": 1.31, "HSE06-D3(BJ)": 1.76}, "dipole_e_Å": -1.98}, {"state": "the surface after the step", "is": "a minimum", "lengths_Å": {"P297–Si23": 2.27}, "stiff_vibrations_per_cm": [2382, 2391], "bonded_neighbours_Å": {"Si23": "P297 2.27, Si55 2.39, Si54 2.41, Si27 2.50", "P297": "H300 1.42, H299 1.42, Si23 2.27"}, "loewdin_charges_e": {"Si23": 0.17, "P297": 0.02, "mean of all atoms": 0.04}, "gap_eV": {"r²SCAN+rVV10": 1.31, "HSE06-D3(BJ)": 1.76}, "band_edges_from_the_vacuum_eV": {"r²SCAN+rVV10": {"highest_filled": -6.17, "lowest_empty": -4.86}, "HSE06-D3(BJ)": {"highest_filled": -6.49, "lowest_empty": -4.73}}, "dipole_e_Å": -2.05}, {"state": "the leaving gas", "is": "a molecule of HCl", "lengths_Å": {"H298–Cl295": 1.28}, "stiff_vibrations_per_cm": [2968], "bonded_neighbours_Å": {"Cl295": "H298 1.28", "H298": "Cl295 1.28"}, "loewdin_charges_e": {"Cl295": -0.19, "H298": 0.28, "mean of all atoms": 0.05}, "homo_lumo_gap_eV": {"r²SCAN+rVV10": 7.77, "HSE06-D3(BJ)": 8.29}}]}, "structures": {"about": "Positions in Å of the reacting groups and the atoms that hold them, with the vacuum along +z. The slab is periodic in its plane, so two bonded atoms may be printed a cell apart. The minima and saddles are r²SCAN+rVV10's.", "the path's start": "Si23 7.73 10.75 13.64; Si27 7.75 13.21 13.54; Si54 5.76 9.74 12.74; Si55 9.63 9.86 12.50; Cl295 6.08 8.12 14.53; P297 7.82 10.14 15.86; H298 8.33 8.88 16.19; H299 6.57 10.23 16.49; H300 8.62 11.03 16.60", "the saddle": "Si23 7.72 10.73 13.70; Si27 7.74 13.19 13.53; Si54 5.75 9.86 12.61; Si55 9.61 9.85 12.54; Cl295 5.70 7.78 14.75; P297 7.60 10.03 15.85; H298 6.68 8.71 15.60; H299 6.96 11.05 16.57; H300 8.89 10.03 16.41", "the path's end": "Si23 7.73 10.72 13.76; Si27 7.74 13.18 13.53; Si54 5.77 9.89 12.63; Si55 9.60 9.86 12.54; Cl295 5.69 7.74 15.19; P297 7.80 10.15 15.96; H298 6.75 8.38 15.70; H299 6.78 11.04 16.37; H300 8.90 10.96 16.34"}, "notes_on_the_results": {"doubts": ["The path's start lies 0.51 eV above the adsorbed complex. No path up to it was converged, so a higher saddle may lie there. Or a much easier way may start from that complex.", "At the path's start Si23–Cl295 parted already. No saddle was located for that, and one may lie higher.", "The products apart lie below the path's end, so the surface or the molecule has rearranged, and the desorption energy is no plain binding energy."]}, "run_times": ["relaxations with the learned potential PET-MAD and D3(BJ) (296 atoms): 41 s on 8 vCPUs (Intel Xeon).", "search for the step's paths with the learned potential PET-MAD and D3(BJ) (300 atoms): 5,124 s on 16 vCPUs (Intel Xeon).", "r²SCAN+rVV10 relaxation in our DFT code, with the learned potential PET-MAD choosing the steps, 4 runs (296 to 300 atoms): 109 to 345 s each on 16 vCPUs (AMD EPYC).", "a run of our DFT code that needed more memory, 9 runs (296 to 300 atoms): 153 to 443 s each on 16 vCPUs (AMD EPYC, Intel Xeon).", "r²SCAN+rVV10 single point in our DFT code, with a search for lower electronic states, 7 runs (296 to 300 atoms): 164 to 904 s each on 32 vCPUs (AMD EPYC, Intel Xeon).", "r²SCAN+rVV10 relaxation of a molecule in our DFT code, with the learned potential PET-MAD choosing the steps, 3 runs (2 to 4 atoms): 12 to 24 s each on 8 vCPUs (AMD EPYC).", "r²SCAN+rVV10 single point of a molecule in our DFT code, with a search for lower electronic states, 2 runs (2 to 4 atoms): 16 to 26 s each on 8 vCPUs (AMD EPYC).", "r²SCAN+rVV10 search for saddles and their ends in our DFT code, with the learned potential PET-MAD choosing the steps (300 atoms): 2,729 s on 16 vCPUs (AMD EPYC).", "rev-vdW-DF2 single point of a molecule in our DFT code, with a search for lower electronic states, 2 runs (2 to 4 atoms): 9 to 15 s each on 8 vCPUs (AMD EPYC).", "RPBE single point of a molecule in our DFT code, with a search for lower electronic states, 2 runs (2 to 4 atoms): 6 to 7 s each on 8 vCPUs (AMD EPYC).", "HSE06-D3(BJ) single point of a molecule in our DFT code, with a search for lower electronic states, 2 runs (2 to 4 atoms): 10 to 12 s each on 8 vCPUs (AMD EPYC).", "ωB97M-V single point of a molecule in our DFT code, with a search for lower electronic states, 2 runs (2 to 4 atoms): 29 to 75 s each on 8 vCPUs (AMD EPYC, Intel Xeon).", "rev-vdW-DF2 single point in our DFT code, with a search for lower electronic states (296 atoms): 181 s on 32 vCPUs (AMD EPYC).", "RPBE single point in our DFT code, with a search for lower electronic states (296 atoms): 215 s on 16 vCPUs (AMD EPYC).", "HSE06-D3(BJ) single point in our DFT code, with a search for lower electronic states (296 atoms): 49 s on one H200.", "ωB97M-V single point in our DFT code, with a search for lower electronic states (296 atoms): 232 s on one H200.", "rev-vdW-DF2 single points on 4 structures in our DFT code, with a search for lower electronic states (300 atoms): 526 s on 32 vCPUs (AMD EPYC).", "RPBE single points on 4 structures in our DFT code, with a search for lower electronic states (300 atoms): 1,820 s on 16 vCPUs (AMD EPYC).", "HSE06-D3(BJ) single points on 4 structures in our DFT code, with a search for lower electronic states (300 atoms): 185 s on one H200.", "ωB97M-V single points on 4 structures in our DFT code, with a search for lower electronic states (300 atoms): 895 s on one H200.", "r²SCAN+rVV10 force constants by finite differences in our DFT code, 5 runs (296 to 300 atoms): 1,188 to 3,565 s each on 16 vCPUs (AMD EPYC).", "r²SCAN+rVV10 force constants by finite differences in our DFT code, 2 runs (2 to 4 atoms): 26 to 36 s each on 8 vCPUs (AMD EPYC).", "single points of a molecule or a capped cluster in HSE06-D3(BJ), ωB97M-V, r²SCAN+rVV10, in a triple-zeta basis, in our DFT code, 7 runs (2 to 29 atoms): 3 to 53 s each on 8 vCPUs (AMD EPYC, Intel Xeon).", "CCSD(T) of a molecule or a capped cluster in a triple-zeta basis, with MP2 in a quadruple-zeta one, in our DFT code, 5 runs (25 to 29 atoms): 129 to 300 s each on 32 vCPUs (AMD EPYC).", "CCSD(T) of a molecule or a capped cluster in a triple-zeta basis, with MP2 in a quadruple-zeta one, in our DFT code, 2 runs (2 to 4 atoms): 3 to 9 s each on 8 vCPUs (AMD EPYC)."]}